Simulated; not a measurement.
{"reaction": "[Ge(OH)₄] + C₂H₂O₄ ⇌ [Ge(C₂O₄)(OH)₂(H₂O)₂]", "what": "Exchange of hydroxide, oxide or water for C₂H₂O₄, to give Ge(IV) with 1 × oxalate, at a net charge of 0", "ligand": {"name": "oxalate", "as_a_neutral_molecule": "C₂H₂O₄", "SMILES_without_its_movable_protons,_and_with_its_donors_numbered": "[O-:1]C(=[O:2])C([O-:3])=[O:4]"}, "about": "An equilibrium in water at 25 °C and infinite dilution, of the sort that decides what wet etches, cleans and polishes dissolve and keep in solution. A complex here has one central atom, and is given in its lowest form found, with whatever number of bound waters that has. Ions and ligands are crossed to fill series, so many of these species would really precipitate, polymerise or react further, or form too slowly to be seen, and none of that is considered.", "series": ["Exchange of hydroxide, oxide or water for C₂H₂O₄, to give M(IV) with 1 × oxalate, at a net charge of 0", "Exchange of hydroxide, oxide or water for L, with a charge of 0, to give Ge(IV) with 1 × L, at a net charge of 0", "Exchange of hydroxide, oxide or water for C₂H₂O₄, to give Ge(IV) with n × oxalate, at a net charge of 0", "Exchange of hydroxide, oxide or water for C₂H₂O₄, to give Ge(IV) with 1 × oxalate, at a net charge of q"], "method": {"solvent": "There are two models of the water, both inside a continuum. The fuller one gives each solute 12 explicit outer waters, beyond any that are bound to its centre. The other has no outer waters. The continuum has no hydrogen bonds, and hydrates small or highly charged ions too weakly, so without outer waters a reaction that neutralises charge is often too favourable by many powers of ten.", "structures": "The learned potential OrbMol-v2, with a cheap continuum and corrections from DFT, searched the number of bound waters, the donors, the protons' places, the shape and the conformation. The lowest forms were then relaxed in B3LYP-D4 by PySCF, in C-PCM water with SMD's radii, with def2-SVP on H to F, def2-TZVP on heavier atoms (less the main groups' f functions), and diffuse functions on N, chalcogens and halogens. They were ranked by their free energy in ωB97M-V, the main method, less 8 kJ/mol for each bound water, which is our estimate of its gain from outer waters. The lowest was given outer waters, as were any close second and any likely form with one or two more bound waters, which may last only among outer ones. The lowest of those was then taken, by that method and the potential's vibrations, or by DFT's own where those were in doubt. It's used in every method. The model with no outer waters uses the form from which that cluster was begun, which needn't be its own lowest. Except under its clusters, a species is described below as it is with no outer waters.", "outer_waters": "The learned potential searched about 250 arrangements of the outer waters on that form, and B3LYP-D4 relaxed the whole of the likeliest cluster in which the solute keeps its protons and ligands. Its vibrations are from one-sided differences of DFT's forces, less the potential's estimate of their anharmonic error. A solute X has the chemical potential of X(H₂O)₁₂, less that of (H₂O)₁₂ at a twelfth of the liquid's concentration. One minimum so stands for the liquid's many arrangements. Bound waters may come off as it relaxes, which leaves more than 12 outer ones, and those further ones are subtracted at water's own chemical potential. The solute's conformation isn't searched again among the waters, so it may keep an inner hydrogen bond that they would really open. A free ligand, or an ion with only water's ligands, usually has the mean of two or three independent searches. Any CCSD(T) value with outer waters is ωB97M-V's, plus what CCSD(T) changes in the reaction without them, in which each proton is for this counted as H₃O⁺ less H₂O. There is none if a species has another form among the waters.", "free_energies": "All methods share the terms for nuclear motion: a rigid rotor with B3LYP-D4's unscaled harmonic vibrations, from differences of its forces, with Grimme's free-rotor entropy for modes under about 100 cm⁻¹. Small imaginary wavenumbers, which waters' nearly free turns often give, count as real. The terms include the spin's multiplicity and the symmetry number, which for a complex and its clusters is that of its donors on the nearest ideal polyhedron, halved if it's chiral and its ligand isn't. A linear complex has the whole molecule's, if that is larger. Other forms, conformers and orbital degeneracy aren't counted. Solutes are at 1 mol/L, and water is the pure liquid.", "energies": "Final energies are single points by PySCF, in the def2-TZVPD basis with density fitting, in SMD's continuum of water at 25 °C, with SMD18's radii for Br and I and at least 2 Å for each metal. Elements past Kr have def2's scalar-relativistic core potentials, and there is no other relativity, no spin–orbit coupling and no counterpoise correction. The second continuum is C-PCM, with 1.2 times the van der Waals radii (1.32 Å for H, and at least 2.4 Å for metals) and no surface tensions. The values in a vacuum are on the same structures. There most ions with two or more negative charges don't bind their last electrons, which only the basis holds in. CCSD(T) is a composite estimate of its basis limit in a vacuum, with ωB97M-V's solvation energy added: Hartree–Fock in quadruple zeta, MP2's correlation extrapolated from triple and quadruple zeta (both by PySCF), and Psi4's DLPNO-CCSD(T) less its local MP2 in triple zeta, with its normal cut-offs, but for a tight one on pairs and looser ones on triples. The bases are jun-cc-pV(n+d)Z for H, B to F and Al to Cl, cc-pwCVnZ for the d block, and aug-cc-pwCVnZ less its highest diffuse shell for the heavier p block, with core potentials from Cu on. The d block's outer cores and the heavier p block's d shells are correlated, and other cores are frozen. On 14 small reactions of ours, the local approximation was 0.014 eV (0.6% of their mean size) from canonical CCSD(T) on average, and at most 0.04 eV (3%), and bound every complex a little too weakly.", "water": "With outer waters, a water molecule's chemical potential is the step from (H₂O)₁₂ to (H₂O)₁₃, by the means of about 16 searches of each. Without them, it's that of one molecule in the continuum, at 55.34 mol/L.", "properties": "Charges, spins and Wiberg's bond orders are of ωB97M-V's orbitals in SMD, in intrinsic atomic orbitals that are built on the free atoms' Hartree–Fock orbitals. The frontier levels are that calculation's too, where the lowest empty one is often a diffuse state, and the dipole is about the centre of mass.", "tests": "Of 464 species that were searched again with twice the starts, 13 came out over 14 kJ/mol lower with outer waters, which is 2.5 powers of ten in a constant, and 13 as much higher. The largest fall was 25 kJ/mol. Of 925 searches of outer waters on ions that had several, 1 ended over 25 kJ/mol above their middle one, or the lower of two. Such a stray is left out, but wouldn't be noticed in a complex with a ligand, which nearly always has only one. In 189 reactions with no outer waters, ωB97M-V/def2-QZVPPD was 2.9 kJ/mol from the main method on average (4.2% of their free energies' mean size). In 189 reactions with no outer waters, ωB97M-V by Psi4 was 0.9 kJ/mol from the main method on average (1.3% of their free energies' mean size).", "runs": "The runs below include those on rival forms, whose warnings needn't apply to the forms that are used."}, "results": [{"model": "with 12 outer waters", "equation": "[Ge(OH)₄] + C₂H₂O₄ ⇌ [Ge(C₂O₄)(OH)₂(H₂O)₂]", "known_error": "We found too few measured constants of this sort to check it. As a rough guide, this is the check of our binding constants. Against 553 binding constants that were measured, or follow from measured constants, ωB97M-V's values with 12 outer waters were 2.5 powers of ten off on average (50% of their mean size), with a mean error of +1.8.", "scatter": "Independent searches of one solute's outer waters scatter by about 6 kJ/mol, which here is a standard deviation of about 1.3 in the value.", "log₁₀ K of exchange": {"ωB97M-V": 4.6, "PBE0-D3(BJ)": 2.6, "r²SCAN-D4": 4.1, "CCSD(T)": 1.2}, "agreement": "The 4 methods agree in sign, and span 3.4, or 74% of ωB97M-V's value. They share the structures and the model of the water, whose errors aren't in that spread."}, {"model": "with no outer waters", "equation": "[Ge(OH)₄] + C₂H₂O₄ ⇌ [Ge(C₂O₄)(OH)₂(H₂O)₂]", "known_error": "We found too few measured constants of this sort to check it. As a rough guide, this is the check of our binding constants. Against 553 binding constants that were measured, or follow from measured constants, ωB97M-V's values with no outer waters were 9.3 powers of ten off on average (185% of their mean size), with a mean error of +9.3.", "log₁₀ K of exchange": {"ωB97M-V": -2.1, "PBE0-D3(BJ)": -3.5, "r²SCAN-D4": -1.3, "LC-ωPBE-D3(BJ)": -3.4, "CCSD(T)": -5.5}, "agreement": "The 5 methods agree in sign, and span 4.2, or 200% of ωB97M-V's value. They share the structures and the model of the water, whose errors aren't in that spread.", "in_another_continuum": {"ωB97M-V in C-PCM": -3.7}}], "free_energy's_parts_kJ_per_mol": {"ωB97M-V energy in a vacuum": 84.3, "ωB97M-V SMD solvation": -123.8, "B3LYP-D4 nuclear motion, with spin and symmetry": 51.6, "total with no outer waters": 12.1, "ωB97M-V change to the model with outer waters": -38.5, "total with 12 outer waters": -26.4}, "species": [{"species": "[Ge(OH)₄]", "spin": "singlet", "coordination_number": 4, "shape": "tetrahedral", "bonds_to_the_centre": [{"donor": "OH", "B3LYP-D4_lengths_Å": [1.774, 1.774, 1.774, 1.774], "ωB97M-V_bond_orders": [0.78, 0.78, 0.78, 0.78]}], "ωB97M-V_charges_e": {"Ge": 1.8, "OH, on average": -0.45}, "most_positive_proton": {"on": "O", "ωB97M-V_charge_e": 0.421, "B3LYP-D4_bond_length_Å": 0.971}, "ωB97M-V_levels_eV": {"highest filled": -11.522, "lowest empty": 0.445}, "ωB97M-V_dipole_D": 0.01, "ωB97M-V_SMD_solvation_energy_kJ_per_mol": -80.2, "CCSD_T1_diagnostic": 0.0129, "B3LYP-D4_zero_point_energy_kJ_per_mol": 140.5, "B3LYP-D4_symmetric_stretch_of_the_bonds_to_the_centre_cm⁻¹": 674, "symmetry_number": 12, "searched": {"relaxations by the learned potential": 264, "constitutions ranked by DFT": 5, "forms that DFT began to relax": 7}, "its_clusters_with_outer_waters": [{"hydrogen_bonds_given_to_the_outer_waters": 4, "hydrogen_bonds_taken_from_them": 3, "ωB97M-V_charge_on_them_e": 0.18, "B3LYP-D4_bonds_to_the_centre_Å": {"OH": [1.765, 1.769, 1.777, 1.778]}, "ωB97M-V_chemical_potential_less_that_with_no_outer_waters_kJ_per_mol": 5.1}, {"hydrogen_bonds_given_to_the_outer_waters": 4, "hydrogen_bonds_taken_from_them": 5, "ωB97M-V_charge_on_them_e": 0.08, "B3LYP-D4_bonds_to_the_centre_Å": {"OH": [1.765, 1.768, 1.78, 1.783]}, "ωB97M-V_chemical_potential_less_that_with_no_outer_waters_kJ_per_mol": 11.3}, {"hydrogen_bonds_given_to_the_outer_waters": 4, "hydrogen_bonds_taken_from_them": 5, "ωB97M-V_charge_on_them_e": 0.08, "B3LYP-D4_bonds_to_the_centre_Å": {"OH": [1.767, 1.77, 1.775, 1.782]}, "ωB97M-V_chemical_potential_less_that_with_no_outer_waters_kJ_per_mol": 9.2}]}, {"species": "C₂H₂O₄", "spin": "singlet", "the_ligands'_movable_protons_are_on": {"carboxyl O": 2}, "most_positive_proton": {"on": "O", "ωB97M-V_charge_e": 0.444, "B3LYP-D4_bond_length_Å": 0.978}, "ωB97M-V_most_negative_donor's_charge_e": -0.55, "ωB97M-V_levels_eV": {"highest filled": -10.83, "lowest empty": 0.26}, "ωB97M-V_dipole_D": 4.28, "ωB97M-V_SMD_solvation_energy_kJ_per_mol": -45.9, "CCSD_T1_diagnostic": 0.0162, "B3LYP-D4_zero_point_energy_kJ_per_mol": 126.8, "symmetry_number": 1, "searched": {"relaxations by the learned potential": 176, "constitutions ranked by DFT": 1, "forms that DFT began to relax": 4}, "its_clusters_with_outer_waters": [{"hydrogen_bonds_given_to_the_outer_waters": 2, "hydrogen_bonds_taken_from_them": 3, "ωB97M-V_charge_on_them_e": 0.19, "ωB97M-V_chemical_potential_less_that_with_no_outer_waters_kJ_per_mol": -1.9}, {"hydrogen_bonds_given_to_the_outer_waters": 2, "hydrogen_bonds_taken_from_them": 2, "ωB97M-V_charge_on_them_e": 0.16, "ωB97M-V_chemical_potential_less_that_with_no_outer_waters_kJ_per_mol": -6.9}, {"hydrogen_bonds_given_to_the_outer_waters": 2, "hydrogen_bonds_taken_from_them": 4, "ωB97M-V_charge_on_them_e": 0.23, "ωB97M-V_chemical_potential_less_that_with_no_outer_waters_kJ_per_mol": -8.8}]}, {"species": "[Ge(C₂O₄)(OH)₂(H₂O)₂]", "spin": "singlet", "coordination_number": 6, "shape": "octahedral", "opposite_each_other": ["H₂O and OH", "H₂O and carboxyl O of C₂O₄", "OH and carboxyl O of C₂O₄"], "bonds_to_the_centre": [{"donor": "carboxyl O of C₂O₄", "B3LYP-D4_lengths_Å": [1.911, 1.919], "ωB97M-V_bond_orders": [0.5, 0.49]}, {"donor": "OH", "B3LYP-D4_lengths_Å": [1.803, 1.809], "ωB97M-V_bond_orders": [0.72, 0.71]}, {"donor": "H₂O", "B3LYP-D4_lengths_Å": [2.04, 2.101], "ωB97M-V_bond_orders": [0.37, 0.34]}], "ωB97M-V_charges_e": {"Ge": 1.72, "C₂O₄": -1.26, "OH, on average": -0.48, "H₂O, on average": 0.24}, "most_positive_proton": {"on": "O", "ωB97M-V_charge_e": 0.456, "B3LYP-D4_bond_length_Å": 0.975}, "ωB97M-V_levels_eV": {"highest filled": -10.462, "lowest empty": 0.455}, "ωB97M-V_dipole_D": 21.72, "ωB97M-V_SMD_solvation_energy_kJ_per_mol": -249.8, "CCSD_T1_diagnostic": 0.0151, "B3LYP-D4_zero_point_energy_kJ_per_mol": 276.6, "symmetry_number": 0.5, "searched": {"relaxations by the learned potential": 660, "constitutions ranked by DFT": 38, "forms that DFT began to relax": 13}, "other_forms": [{"form": "[Ge(C₂O₄)(OH)₂(H₂O)]", "spin": "singlet", "shape": "trigonal bipyramidal", "donors": {"carboxyl O of C₂O₄": 2, "OH": 2, "H₂O": 1}, "free_energy_above_it_with_no_outer_waters_kJ_per_mol": {"ωB97M-V": -11.2, "PBE0-D3(BJ)": -16.0, "r²SCAN-D4": -8.1, "LC-ωPBE-D3(BJ)": -16.6}}], "B3LYP-D4_harmonic_wavenumbers_cm⁻¹": "74 77 124 155 171 186 201 208 230 232 243 263 270 292 313 319 337 357 375 484 518 532 596 605 640 653 721 774 807 844 913 932 959 1267 1363 1568 1584 1747 1766 3696 3712 3771 3789 3790 3793", "B3LYP-D4_atoms_Å": "Ge 0.000 0.000 0.000; O -0.258 1.081 -1.565; C 0.255 0.584 -2.655; O 0.236 1.121 -3.747; C 0.918 -0.810 -2.438; O 0.836 -1.224 -1.206; O 1.443 -1.417 -3.352; O 1.432 0.996 0.480; O -0.075 -1.250 1.297; O -1.234 1.342 0.915; O -1.836 -0.792 -0.642; H -0.338 -0.863 2.147; H -0.769 1.896 1.570; H 1.856 0.622 1.267; H -2.450 -0.185 -1.092; H -2.026 0.983 1.356; H -2.340 -1.242 0.058", "forms_compared_with_outer_waters": {"about": "Each is from its own search, and as DFT left it. Their free energies are by ωB97M-V and the learned potential's vibrations, and are unsure by about 10 kJ/mol. ", "forms": [{"form": "[Ge(C₂O₄)(OH)₂(H₂O)₂]", "spin": "singlet", "shape": "octahedral", "donors": {"carboxyl O of C₂O₄": 2, "OH": 2, "H₂O": 2}, "free_energy_kJ_per_mol": 0}, {"form": "[Ge(C₂O₄)(OH)₂(H₂O)]", "spin": "singlet", "shape": "trigonal bipyramidal", "donors": {"carboxyl O of C₂O₄": 2, "OH": 2, "H₂O": 1}, "free_energy_kJ_per_mol": 13}]}, "its_clusters_with_outer_waters": [{"hydrogen_bonds_given_to_the_outer_waters": 6, "hydrogen_bonds_taken_from_them": 5, "ωB97M-V_charge_on_them_e": 0.23, "B3LYP-D4_bonds_to_the_centre_Å": {"carboxyl O of C₂O₄": [1.959, 1.965], "OH": [1.823, 1.836], "H₂O": [1.943, 1.958]}, "ωB97M-V_chemical_potential_less_that_with_no_outer_waters_kJ_per_mol": -35.8}], "the_first_cluster's_B3LYP-D4_atoms_Å": "Ge 0.000 0.000 0.000; O -0.283 1.319 -1.428; C 0.253 1.030 -2.569; O 0.205 1.736 -3.566; C 0.988 -0.344 -2.577; O 0.946 -0.948 -1.430; O 1.529 -0.768 -3.584; O 1.483 0.968 0.485; O 0.210 -1.376 1.177; O -1.233 1.070 1.053; O -1.610 -0.846 -0.723; H 0.813 -1.097 1.902; H -0.893 1.936 1.449; H 1.770 0.716 1.387; H -2.493 -0.349 -0.660; H -1.720 0.579 1.789; H -1.764 -1.835 -0.567; O -0.262 1.329 4.263; H -0.277 2.096 3.654; H -1.036 0.796 3.986; O -3.855 0.466 -0.698; H -4.236 0.514 0.192; H -3.529 1.382 -0.892; O 1.429 1.419 -6.090; H 1.189 2.256 -6.513; H 1.024 1.470 -5.198; O -1.945 -3.407 -0.357; H -1.952 -3.422 0.625; H -1.030 -3.671 -0.633; O 1.551 3.639 0.397; H 2.421 3.926 0.712; H 1.596 2.644 0.361; O -3.932 -4.913 -1.571; H -3.210 -4.406 -1.132; H -3.583 -5.812 -1.656; O -1.780 -2.686 2.325; H -1.437 -3.270 3.019; H -0.981 -2.232 1.929; O -2.404 -0.138 3.056; H -3.348 0.041 3.184; H -2.318 -1.113 2.905; O -0.410 3.275 2.187; H 0.332 3.577 1.595; H -1.068 3.986 2.187; O 1.754 -0.065 3.077; H 1.081 0.427 3.616; H 2.469 -0.316 3.679; O 0.577 -3.766 -1.333; H 1.234 -4.173 -0.748; H 0.824 -2.818 -1.370; O -2.657 2.838 -1.355; H -2.627 3.478 -0.628; H -1.762 2.438 -1.373"}], "run_times": ["a search by a learned potential (OrbMol-v2, with a cheap continuum), with single points by B3LYP-D4 in C-PCM water in PySCF, 3 runs (3 to 12 atoms): 18 to 79 s each on 8 vCPUs (AMD EPYC, Intel Xeon).", "relaxation of the likeliest forms by B3LYP-D4 in C-PCM water, in PySCF, 4 runs (3 to 12 atoms): 17 to 182 s each on 4 vCPUs (AMD EPYC).", "a search by a learned potential (OrbMol-v2, with a cheap continuum), with single points and forces by B3LYP-D4 in C-PCM water in PySCF (15 atoms): 105 s on 8 vCPUs (AMD EPYC).", "vibrations by B3LYP-D4 in C-PCM water, in PySCF, 3 runs (3 to 9 atoms): 5 to 108 s each on 4 vCPUs (AMD EPYC).", "def2-TZVPD single points in PySCF, in four functionals in SMD water, and in ωB97M-V also in C-PCM and a vacuum, 13 runs (3 to 17 atoms): 11 to 514 s each on 4 vCPUs (AMD EPYC, Intel Xeon).", "a search for forms with more bound waters by a learned potential (OrbMol-v2, with a cheap continuum), with single points by B3LYP-D4 in C-PCM water in PySCF (15 atoms): 37 s on 8 vCPUs (Intel Xeon).", "a search of outer waters by a learned potential (OrbMol-v2, with a cheap continuum), 8 runs (44 to 53 atoms): 474 to 1,314 s each on 32 vCPUs (AMD EPYC, Intel Xeon).", "relaxation with outer waters by B3LYP-D4 in C-PCM water, in PySCF, 8 runs (44 to 53 atoms): 292 to 1,260 s each on 16 vCPUs (AMD EPYC, Intel Xeon).", "vibrations with outer waters by B3LYP-D4 in C-PCM water, in PySCF, 8 runs (44 to 53 atoms): 1,257 to 2,534 s each on 32 vCPUs (AMD EPYC).", "def2-TZVPD single points in PySCF, in three functionals in SMD water, 6 runs (44 to 45 atoms): 527 to 1,460 s each on 16 vCPUs (AMD EPYC, Intel Xeon).", "a search by a learned potential (OrbMol-v2, with a cheap continuum), with single points by B3LYP-D4 in C-PCM water in PySCF (20 atoms): 139 s on 16 vCPUs (Intel Xeon).", "relaxation of the likeliest forms by B3LYP-D4 in C-PCM water, in PySCF, 2 runs (17 atoms): 374 to 447 s each on 8 vCPUs (AMD EPYC, Intel Xeon).", "a search by a learned potential (OrbMol-v2, with a cheap continuum), with single points and forces by B3LYP-D4 in C-PCM water in PySCF, 2 runs (20 atoms): 270 to 375 s each on 16 vCPUs (AMD EPYC).", "vibrations by B3LYP-D4 in C-PCM water, in PySCF, 2 runs (14 to 17 atoms): 130 to 256 s each on 16 vCPUs (AMD EPYC).", "def2-TZVPD single points in PySCF, in three functionals in SMD water, 2 runs (50 to 53 atoms): 709 to 933 s each on 32 vCPUs (AMD EPYC)."]}